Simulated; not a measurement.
{"formula": "Ba3P4O13", "space_group": "P-1", "property": "orbital make-up of the electronic states", "method": {"name": "r²SCAN, with Löwdin's projections of the states", "program": "our DFT code", "known_error": "In our tests on 61 crystals, our DFT code and VASP agreed within 0.05 eV on a centre and 1 point on a share nine times in ten, but another choice of orbitals often changes a share by 10 to 60% of itself, and typically moves a centre by 0.1 eV, or by 0.3 for an early metal's d and 0.7 for a metal's p."}, "notes": ["Our DFT code projects the states on free atoms' orbitals, made orthogonal by Löwdin's method, and our own script averages over energy, so counts and shares are approximate.", "A shell's centre is the mean energy of the middle 80% of its filled states, over all its element's atoms, and its marks are the means around their 10% and 90% points. Its count includes its share of the bonds, so a formally empty shell has one too.", "What a shell has below the lowest energy that is counted, as in the 2s bands of N, O and F, is left out, so its count can be short.", "Energies are from the valence-band top, and states are counted down to −12 eV, or −17 for Ba 5p. A shell may have gaps between its marks, so its centre is a mean and needn't be a level. Weight in a distant band can pull a mark far out, and the centre too.", "The shares of the highest filled and the lowest empty state are means over any states that are degenerate with them. Those within 0.3 eV can differ, since a flatter band nearby can outweigh that state.", "The empty d shell of Ba is projected on for the shares, and not for the counts.", "The d shell of Ba is wide enough to take in part of the neighbours' states, so its weight in the filled states can be too high.", "These states are calculated without spin–orbit coupling, which would split Ba 5p.", "The remaining notes are on the crystal's structure and ground state.", "The gap in r²SCAN is typically 20 to 30% too narrow, by our tests."], "caution": "Some of these results are doubtful; see the notes after them.", "values": {"filled_shells": {"Ba 5p": {"electrons_per_atom": 5.9, "centre_eV": -9.96, "lower_mark_eV": -10.2, "upper_mark_eV": -8.4}, "P 3p": {"electrons_per_atom": 1.1, "centre_eV": -5.26, "lower_mark_eV": -9.7, "upper_mark_eV": -2.2}, "O 2p": {"electrons_per_atom": 5.1, "centre_eV": -2.61, "lower_mark_eV": -6.7, "upper_mark_eV": -0.5}}, "shares_within_0.3_eV_of_the_valence_band_top_percent": {"O 2p": 96, "Ba 5d": 2, "the rest": 2}, "shares_within_0.3_eV_of_the_conduction_band_bottom_percent": {"Ba 5d": 10, "O 2p": 4, "P 3p": 2, "the rest": 85}, "shares_of_the_highest_filled_state_percent": {"O 2p": 97, "Ba 5d": 1, "the rest": 2}, "shares_of_the_lowest_empty_state_percent": {"Ba 5d": 7, "O 2p": 2, "P 3p": 2, "the rest": 90}}, "structure": {"cell": {"a": 7.592, "b": 8.655, "c": 10.611, "alpha": 108.08, "beta": 104.58, "gamma": 102.47}, "sites": [["Ba", "1a", 0, 0, 0], ["Ba", "1f", 0.5, 0, 0.5], ["Ba", "2i", 0.1327, 0.221, 0.7287], ["Ba", "2i", 0.3492, 0.7695, 0.7707], ["P", "2i", 0.1626, 0.5413, 0.366], ["P", "2i", 0.1741, 0.2047, 0.3641], ["P", "2i", 0.3418, 0.8191, 0.1453], ["P", "2i", 0.3481, 0.4802, 0.1355], ["O", "2i", 0.0314, 0.8847, 0.7408], ["O", "2i", 0.0383, 0.5155, 0.7338], ["O", "2i", 0.1925, 0.4091, 0.439], ["O", "2i", 0.2021, 0.8363, 0.224], ["O", "2i", 0.2051, 0.1439, 0.4851], ["O", "2i", 0.2153, 0.3074, 0.0318], ["O", "2i", 0.2303, 0.715, 0.483], ["O", "2i", 0.3011, 0.6136, 0.0688], ["O", "2i", 0.3112, 0.5418, 0.283], ["O", "2i", 0.3114, 0.8841, 0.0267], ["O", "2i", 0.3245, 0.2027, 0.2947], ["O", "2i", 0.4421, 0.4983, 0.8221], ["O", "2i", 0.4489, 0.1035, 0.7558]], "relaxed_in": "r²SCAN", "starting_structure": "a measured one from the Crystallography Open Database"}, "ground_state": {"method": "r²SCAN", "program": "our DFT code", "energy_above_hull_meV_per_atom": 1, "magnetic_order": "none"}, "notes_on_the_results": {"notes": ["The highest energy at which Ba 5p holds most of the states is −9.72 eV, and the next band begins 0.30 eV above that.", "The rest of the states lies in shells that aren't named, such as most elements' outer s, or in no orbital, as between the atoms. At the conduction-band bottom it is so large that the named shells are a poor description. Most metals' empty p shells aren't projected on, so their neighbours' counts and shares take in part of that weight."]}, "run_times": {"this_property": ["Our DFT code, r²SCAN single point with density of states, 2 runs (40 atoms, 48 k-points, 336-point k-mesh for the density of states): 2.4 to 2.8 min each on 16 vCPUs (AMD EPYC).", "Of these, the runs added for the analysis of the shells (methods run: r²SCAN) used 38 vCPU-minutes.", "Of these, the runs added for the analysis of the band edges (methods run: r²SCAN) used 44 vCPU-minutes.", "A calculation may also rest on runs that weren't added for it."]}}